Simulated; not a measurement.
{"material": "amorphous Ta₉₄Ga₆ oxide", "family": "optical oxide films and glasses", "design": {"base": "Ta", "second": "Ga", "second_percent": 6, "third": null, "third_percent": 0, "fourth": null, "fourth_percent": 0}, "nominal_atomic_percent": {"Ga": 1.74, "O": 70.93, "Ta": 27.33}, "method": "One cell of this glass, which learned potentials quenched from the melt and DFT then relaxed. One cell's values scatter about the glass's. Springs kept the hot anions from pairing. So fast a quench leaves more disorder than a real glass has, and the composition may really crystallise or unmix. VASP then calculated the cells in r²SCAN+rVV10 at one k-point, without spin. A cell counts as relaxed if no force is over 0.15 eV/Å. A learned potential proposes how the ions follow a strain or a field, and directions in which it slides are pinned. That can leave one cell's modulus a fifth too high. The moduli are Voigt's averages, an upper bound. Neighbours are counted within 1.32 times the cation's usual distance to its three nearest anions, and their means are over the cations. The mean bond length averages each kind of bond's median. The formation energy is from the elements' crystals and molecules, whose runs had their own cutoff and k-meshes, with no correction. The electrons' responses are plain r²SCAN's. The spectrum is of independent electrons on a finer mesh, with the empty bands raised by HSE06's shift. Tauc's line is fitted where α is 30,000 to 200,000 per cm, and no gap is given where it ends well below the cells' lowest transitions. The index is at 633 nm, from ε∞ in a finite field, with that spectrum's dispersion.", "check_against_measurements": {"summary": "Against measurements on dense films and bulk glasses of oxides and oxynitrides, this method's mean error, and its root-mean-square error in a change, were: density 1% low and 5% (45 cases); Young's modulus 18% low and 21% (29 cases); index 1% high and 3% (34 cases); dielectric constant κ 3% low and 37% (76 cases); Tauc gap 13% low and 23% (31 cases, and 1 with no value). Over amorphous materials of all sorts, they were 1% high and 2% for 50 bond lengths, and 1% high and 13% for 53 coordination numbers. No formation energy or thermal conductivity was compared.", "properties": {"density": {"bar": "met", "least_change_taken_as_resolved": "12%"}, "Young's modulus": {"bar": "missed, with an error in a change of 21% (23% among films), against a bar of 11% and 64% for predicting no change", "least_change_taken_as_resolved": "26%"}, "refractive index": {"bar": "missed, with an error in a change of 4.1% among films, against a bar of 3.5% and 19% for predicting no change", "least_change_taken_as_resolved": "7%"}, "dielectric constant κ": {"bar": "missed, with an error in a change of 37% (45% among films), against a bar of 15% and 90% for predicting no change", "least_change_taken_as_resolved": "57%"}, "Tauc gap": {"bar": "missed, with an error in a change of 23%, against a bar of 9% and 39% for predicting no change", "least_change_taken_as_resolved": "26%"}, "mean bond length": {"bar": "missed, with an error in a change of 2.7% among films, against a bar of 2% and 22% for predicting no change", "least_change_taken_as_resolved": "4%"}, "mean coordination number": {"bar": "missed, with an error in a change of 13% (15% among films), against a bar of 10% and 69% for predicting no change", "least_change_taken_as_resolved": "17%"}}}, "atoms_in_the_cell": {"Ga": 2, "O": 73, "Ta": 28}, "density_g_per_cm3": 6.99, "youngs_modulus_gpa": 69.625, "mean_coordination": 5.333, "mean_bond_length_angstrom": 1.939, "formation_energy_ev_per_atom": -2.956, "bulk_modulus_gpa": 52.467, "shear_modulus_gpa": 27.222, "failures": [], "structure_from_the_learned_potential": {"cubic_cell_side_angstrom": 11.53, "positions_angstrom": {"Ga": [[10.018, 10.7, 7.294], [2.355, 4.313, 9.184]], "O": [[6.473, 2.531, 10.123], [10.638, 6.369, 5.043], [3.421, 9.597, 8.429], [5.754, 6.702, 5.033], [6.112, 4.219, 4.959], [8.322, 10.888, 4.68], [9.672, 4.431, 1.603], [5.313, 0.168, 0.99], [1.713, 6.035, 9.27], [8.624, 6.841, 0.714], [9.467, 1.716, 3.187], [8.285, 7.906, 9.22], [10.154, 9.998, 8.977], [8.818, 4.281, 4.232], [1.678, 10.451, 1.448], [10.57, 6.97, 10.004], [8.277, 11.429, 7.176], [8.09, 5.943, 6.092], [1.768, 7.764, 0.832], [7.878, 0.484, 10.927], [3.384, 7.571, 3.834], [3.961, 2.458, 5.125], [3.498, 8.293, 6.256], [5.976, 4.432, 8.264], [3.184, 4.965, 4.993], [6.419, 5.674, 10.97], [9.929, 3.586, 6.673], [11.161, 6.644, 2.197], [11.341, 11.445, 3.59], [7.783, 2.909, 0.906], [1.191, 7.677, 7.183], [5.738, 10.677, 7.697], [7.661, 8.882, 6.397], [8.728, 4.262, 10.58], [0.638, 5.275, 0.109], [10.82, 9.725, 5.993], [5.852, 0.406, 5.131], [5.693, 2.14, 7.217], [0.728, 11.477, 10.565], [7.845, 2.137, 5.695], [8.093, 11.477, 1.912], [2.462, 10.627, 5.04], [3.926, 10.135, 2.725], [0.839, 4.428, 6.096], [2.57, 1.357, 0.312], [10.661, 0.856, 6.917], [2.652, 0.944, 2.872], [6.729, 9.175, 1.727], [10.344, 1.869, 11.012], [5.992, 10.082, 10.45], [1.698, 8.456, 9.801], [5.543, 9.49, 4.997], [4.079, 7.205, 9.666], [6.317, 6.946, 8.125], [11.287, 8.855, 11.375], [4.272, 0.999, 9.302], [0.843, 8.136, 4.253], [9.957, 7.513, 7.216], [6.625, 2.255, 3.382], [0.566, 2.866, 1.22], [7.916, 7.233, 3.452], [8.66, 2.224, 8.766], [1.763, 5.414, 2.648], [1.355, 1.913, 5.31], [9.648, 9.429, 2.639], [4.074, 4.262, 9.864], [7.185, 4.898, 2.404], [11.389, 3.842, 3.652], [3.347, 10.419, 11.054], [1.247, 3.019, 9.846], [2.979, 3.361, 7.659], [8.567, 9.432, 0.062], [3.733, 6.142, 7.408]], "Ta": [[4.005, 6.555, 5.538], [1.406, 9.881, 11.234], [9.369, 11.272, 3.272], [1.483, 0.45, 4.185], [0.793, 1.854, 11.166], [7.934, 5.082, 0.517], [7.282, 5.604, 4.407], [3.43, 11.488, 1.285], [9.63, 8.724, 10.195], [9.119, 1.919, 7.017], [8.169, 3.008, 2.799], [0.732, 6.901, 10.737], [8.048, 7.393, 7.353], [3.82, 9.384, 4.407], [1.336, 7.192, 2.633], [8.523, 2.26, 10.651], [6.945, 10.784, 0.494], [5.412, 5.868, 9.365], [11.372, 7.954, 5.957], [8.326, 8.276, 1.969], [2.853, 7.777, 8.249], [4.668, 10.712, 9.281], [10.679, 4.546, 5.219], [5.878, 2.321, 5.299], [5.173, 2.789, 8.915], [0.005, 4.589, 1.855], [2.48, 3.413, 5.875], [6.799, 10.65, 6.104]]}}, "structure_relaxed_by_dft": {"cubic_cell_side_angstrom": 11.483, "positions_angstrom": {"Ga": [[9.965, 10.654, 7.257], [2.315, 4.297, 9.132]], "O": [[6.438, 2.513, 10.084], [10.58, 6.388, 4.969], [3.398, 9.553, 8.382], [5.78, 6.732, 4.989], [6.048, 4.233, 4.954], [8.289, 10.848, 4.67], [9.648, 4.406, 1.618], [5.29, 0.157, 1.02], [1.697, 6.023, 9.189], [8.648, 6.817, 0.695], [9.469, 1.717, 3.186], [8.214, 7.789, 9.22], [10.095, 9.918, 8.929], [8.8, 4.263, 4.218], [1.637, 10.431, 1.451], [10.519, 6.893, 9.933], [8.234, 11.403, 7.165], [8.083, 5.877, 6.088], [1.812, 7.753, 0.803], [7.829, 0.452, 10.876], [3.385, 7.498, 3.801], [3.906, 2.431, 5.103], [3.469, 8.222, 6.219], [5.952, 4.42, 8.244], [3.168, 4.932, 4.931], [6.392, 5.667, 10.953], [9.908, 3.574, 6.661], [11.154, 6.636, 2.175], [11.345, 11.406, 3.57], [7.729, 2.918, 0.904], [1.159, 7.685, 7.156], [5.73, 10.642, 7.678], [7.61, 8.843, 6.383], [8.713, 4.251, 10.528], [0.677, 5.235, 0.1], [10.733, 9.713, 5.899], [5.798, 0.403, 5.089], [5.65, 2.132, 7.179], [0.698, 11.414, 10.512], [7.799, 2.144, 5.658], [8.084, 11.424, 1.911], [2.48, 10.624, 5.078], [3.853, 10.064, 2.711], [0.85, 4.502, 6.135], [2.546, 1.351, 0.285], [10.636, 0.85, 6.861], [2.667, 0.981, 2.868], [6.721, 9.111, 1.753], [10.268, 1.843, 11.016], [5.955, 9.999, 10.433], [1.67, 8.419, 9.735], [5.506, 9.453, 4.976], [4.039, 7.183, 9.639], [6.234, 6.935, 8.055], [11.234, 8.75, 11.334], [4.242, 0.987, 9.272], [0.891, 8.134, 4.232], [9.906, 7.507, 7.182], [6.591, 2.259, 3.358], [0.574, 2.844, 1.237], [7.968, 7.206, 3.458], [8.649, 2.21, 8.735], [1.798, 5.395, 2.62], [1.292, 1.958, 5.318], [9.683, 9.396, 2.632], [4.041, 4.266, 9.836], [7.165, 4.898, 2.416], [11.382, 3.855, 3.672], [3.324, 10.367, 11.017], [1.192, 3.007, 9.784], [2.997, 3.311, 7.65], [8.546, 9.389, 0.079], [3.705, 6.081, 7.366]], "Ta": [[4.025, 6.497, 5.483], [1.399, 9.824, 11.19], [9.368, 11.23, 3.271], [1.504, 0.488, 4.2], [0.752, 1.842, 11.115], [7.928, 5.064, 0.512], [7.268, 5.596, 4.378], [3.397, 11.458, 1.289], [9.579, 8.641, 10.146], [9.083, 1.905, 6.977], [8.162, 2.998, 2.79], [0.724, 6.875, 10.687], [7.992, 7.339, 7.333], [3.775, 9.338, 4.409], [1.396, 7.19, 2.613], [8.446, 2.235, 10.609], [6.907, 10.705, 0.513], [5.375, 5.853, 9.352], [11.306, 7.949, 5.906], [8.354, 8.249, 1.961], [2.826, 7.723, 8.188], [4.644, 10.653, 9.245], [10.644, 4.562, 5.225], [5.832, 2.323, 5.251], [5.121, 2.778, 8.872], [0.047, 4.581, 1.86], [2.452, 3.418, 5.868], [6.772, 10.612, 6.065]]}}, "run_times": ["melt and quench on the learned potential PET-MAD-S 1.6 (with VASP's single points, to correct its pressure), 6 runs (97 to 103 atoms): 5,854 to 8,762 s each on 4 vCPUs (Intel Xeon).", "r²SCAN+rVV10 relaxation in VASP, 6 runs (97 to 103 atoms): 805 to 3,330 s each on 16 vCPUs (AMD EPYC, Intel Xeon).", "r²SCAN response to a field in VASP, 4 runs (97 to 103 atoms): 1,233 to 3,570 s each on 16 vCPUs (AMD EPYC, Intel Xeon).", "r²SCAN+rVV10 force constants in VASP, 4 runs (97 to 103 atoms): 964 to 1,588 s each on 16 vCPUs (AMD EPYC, Intel Xeon).", "r²SCAN+rVV10 elastic constants in VASP, 6 runs (97 to 103 atoms): 1,588 to 2,527 s each on 16 vCPUs (AMD EPYC, Intel Xeon).", "HSE06 levels in VASP, 4 runs (97 to 103 atoms): 245 to 421 s each on 16 vCPUs (AMD EPYC).", "r²SCAN optical spectrum in VASP, 4 runs (97 to 103 atoms): 574 to 1,198 s each on 16 vCPUs (AMD EPYC, Intel Xeon).", "r²SCAN response to a field in VASP (again, by damped steps, as the Born charges had missed their sum rule) (103 atoms): 4,244 s on 16 vCPUs (AMD EPYC)."]}